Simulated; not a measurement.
{"material": "monolayer TiS₃ on Mg(0001)", "family": "contacts to monolayer semiconductors", "design": {"channel": "TiS3", "contact": "Mg", "face": null}, "system": "monolayer TiS₃ on Mg(0001)", "channel": "TiS₃", "contact": "Mg", "contact_structure": "hcp", "contact_face": "(0001)", "method": "One unstrained sheet on a slab of the contact, relaxed in r²SCAN+rVV10 by our DFT code, with 0.1 eV of Gaussian smearing, from a structure that the learned potential PET-MAD had chosen and relaxed. The free sheet's HSE06 band edges, with spin–orbit shifts from r²SCAN in VASP, are placed by the electrostatic potential at the sheet's innermost atoms. The values are the cells' weighted mean.", "check_against_measurements": {"summary": "Against published spectra of 18 monolayers on clean conductors (such as those of Bruix et al.), hole barriers were 0.20 eV off (root mean square, and 0.64 at worst), and the change from one channel to another 0.13 eV off, while three monolayer transistors' electron barriers (Xing et al. and Liu et al.) were 0.16 to 0.63 eV under the calculated ones. The change from one contact to another is much less sure: in those spectra it was 0.23 eV off, no better than predicting no change (0.20), and in devices, mostly of thicker flakes that were calculated as one sheet, it was 0.34 eV off against 0.42, a gain that rests on one laboratory's series, with only 5 of 14 large calculated changes measured at half their size or more. One more measured contact gave no result, as its relaxation didn't settle. A later comparison, with one spectrum each of MoSSe, WSSe, PtTe₂, phosphorene, arsenene and PbI₂ (such as that of Sakano et al.), was worse: their hole barriers were 0.38 eV off (0.73 for phosphorene), and a change of channel 0.41 eV, against 0.73 for predicting none. Beyond those, only the dichalcogenides of Mo and W, PtSe₂, InSe and GaSe were compared. The other properties, the metallic compounds and most of the other contacts weren't.", "properties": {"electron barrier": {"bar": "missed, with an error of 0.23 eV in a change of contact in spectra, against 0.20 for predicting no change, though it met the bar in devices and, over all the spectra, for a change of channel", "least_change_taken_as_resolved": "0.45 eV"}, "hole barrier": {"bar": "missed, with an error of 0.23 eV in a change of contact in spectra, against 0.20 for predicting no change, though it met the bar in devices and, over all the spectra, for a change of channel", "least_change_taken_as_resolved": "0.45 eV"}}, "failed": {"a barrier's change between two contacts, against spectra": "an error in a change of 0.23 eV, against a bar of 0.40 and 0.20 for predicting no change, though it beat that against devices"}}, "limits": "This is an ideal, clean and static contact to an undoped sheet, unlike a metal that is evaporated straight onto one. The free sheet's edges are moved rigidly, which leaves out the contact's screening of the gap and the mixing of their states. Barriers read from transistors can be far lower. Only pure Fe, Co and Ni have spin, and no charge density wave is looked for, though a contact's free top layer can relax into one. The sheet can shift one thin slab's work function by up to about 0.3 eV.", "caution": "Some of these results are doubtful; see the notes after them.", "definitions": "The electron barrier is the sheet's conduction edge less the Fermi level, and the hole barrier the Fermi level less its valence edge. The spacing is between the two facing planes of atoms. The work of separation parts the two without letting either relax.", "free_sheet": {"structure": "ZrSe₃ type", "lattice_A": [3.401, 5.006], "ionisation_energy_eV": 5.817, "electron_affinity_eV": 4.702}, "values": {"electron_barrier_eV": -0.07, "hole_barrier_eV": 1.185, "work_function_of_slab_underside_eV": 3.904, "vacuum_level_change_on_adding_sheet_eV": 0.892, "rigid_work_of_separation_J_per_m2": 6.314, "spacing_between_outer_planes_A": 1.799}, "cells": [{"contact_thickness": "4 planes", "contact_strains": [0.0153, -0.0388], "area_A2": 85.13, "weight": 0.5, "values": {"electron_barrier_eV": -0.071, "hole_barrier_eV": 1.186, "work_function_of_slab_underside_eV": 3.917, "vacuum_level_change_on_adding_sheet_eV": 0.881, "rigid_work_of_separation_J_per_m2": 6.308, "spacing_between_outer_planes_A": 1.809}, "largest_force_eV_per_A": 0.031, "structure_from_learned_potential": {"cell_A": [[-6.802, 5.006, 0.0], [-3.401, -10.012, 0.0], [0.0, 0.0, 30.21]], "symbols": ["Ti", "Ti", "S", "S", "S", "S", "S", "S", "Ti", "Ti", "S", "S", "S", "S", "S", "S", "Ti", "Ti", "S", "S", "S", "S", "S", "S", "Ti", "Ti", "S", "S", "S", "S", "S", "S", "Ti", "Ti", "S", "S", "S", "S", "S", "S", "Mg", "Mg", "Mg", "Mg", "Mg", "Mg", "Mg", "Mg", "Mg", "Mg", "Mg", "Mg", "Mg", "Mg", "Mg", "Mg", "Mg", "Mg", "Mg", "Mg", "Mg", "Mg", "Mg", "Mg", "Mg", "Mg", "Mg", "Mg", "Mg", "Mg", "Mg", "Mg", "Mg", "Mg", "Mg", "Mg", "Mg", "Mg", "Mg", "Mg"], "positions_A": [[-11.983, -3.196, 21.672], [-10.231, -0.666, 19.103], [-12.131, -3.367, 16.123], [-10.308, -2.14, 23.1], [-11.966, -0.483, 17.452], [-10.339, 0.845, 23.21], [-12.033, -0.708, 20.748], [-10.334, -3.2, 19.768], [-12.033, 1.846, 21.7], [-10.398, 4.258, 19.13], [-11.774, 2.497, 16.596], [-10.323, 2.879, 23.208], [-12.051, 5.099, 17.728], [-10.266, 5.793, 23.189], [-12.057, 4.274, 20.817], [-10.336, 1.838, 19.887], [-8.607, -3.154, 21.609], [-6.973, -0.632, 19.078], [-8.621, -1.576, 17.337], [-6.956, -2.134, 23.153], [-8.613, 0.546, 17.442], [-6.882, 0.839, 23.206], [-8.606, -0.641, 20.835], [-6.868, -3.176, 19.803], [-8.613, 1.868, 21.723], [-6.75, 4.355, 19.098], [-7.582, 2.908, 14.381], [-6.88, 2.87, 23.181], [-8.505, 3.658, 17.615], [-6.877, 5.837, 23.132], [-8.584, 4.343, 20.772], [-6.924, 1.848, 19.986], [-5.171, 1.801, 21.706], [-3.589, 4.329, 19.042], [-5.205, 2.965, 17.693], [-3.466, 2.82, 23.174], [-5.083, 5.759, 17.135], [-3.544, 5.849, 23.157], [-5.18, 4.326, 20.837], [-3.454, 1.782, 19.864], [-5.873, 1.622, 15.654], [-3.347, 0.936, 14.467], [-0.236, -0.173, 15.888], [-5.66, -1.11, 14.686], [-2.919, -2.028, 15.636], [-7.914, -3.178, 14.936], [-4.93, -4.244, 14.97], [-1.709, -4.91, 14.818], [-6.991, -6.36, 15.955], [-3.942, -6.996, 14.729], [-4.875, 0.668, 12.217], [-1.814, -0.334, 12.217], [-5.555, 3.671, 12.217], [-4.195, -2.336, 12.217], [-1.134, -3.337, 12.217], [-6.575, -4.338, 12.217], [-3.514, -5.34, 12.217], [-7.256, -1.335, 12.217], [-5.895, -7.342, 12.217], [-2.834, -8.343, 12.217], [-6.122, 2.002, 9.609], [-3.061, 1.001, 9.609], [0.0, 0.0, 9.609], [-5.442, -1.001, 9.609], [-2.381, -2.002, 9.609], [-7.822, -3.004, 9.609], [-4.762, -4.005, 9.609], [-1.7, -5.006, 9.609], [-7.142, -6.007, 9.609], [-4.081, -7.008, 9.609], [-4.875, 0.668, 7.0], [-1.814, -0.334, 7.0], [-5.555, 3.671, 7.0], [-4.195, -2.336, 7.0], [-1.134, -3.337, 7.0], [-6.575, -4.338, 7.0], [-3.514, -5.34, 7.0], [-7.256, -1.335, 7.0], [-5.895, -7.342, 7.0], [-2.834, -8.343, 7.0]]}, "structure_after_dft": {"cell_A": [[-6.802, 5.006, 0.0], [-3.401, -10.012, 0.0], [0.0, 0.0, 30.21]], "symbols": ["Ti", "Ti", "S", "S", "S", "S", "S", "S", "Ti", "Ti", "S", "S", "S", "S", "S", "S", "Ti", "Ti", "S", "S", "S", "S", "S", "S", "Ti", "Ti", "S", "S", "S", "S", "S", "S", "Ti", "Ti", "S", "S", "S", "S", "S", "S", "Mg", "Mg", "Mg", "Mg", "Mg", "Mg", "Mg", "Mg", "Mg", "Mg", "Mg", "Mg", "Mg", "Mg", "Mg", "Mg", "Mg", "Mg", "Mg", "Mg", "Mg", "Mg", "Mg", "Mg", "Mg", "Mg", "Mg", "Mg", "Mg", "Mg", "Mg", "Mg", "Mg", "Mg", "Mg", "Mg", "Mg", "Mg", "Mg", "Mg"], "positions_A": [[-12.266, -2.426, 22.255], [-10.48, -0.131, 19.569], [-12.626, -3.144, 15.239], [-10.55, -1.367, 23.699], [-12.23, 0.195, 17.931], [-10.544, 1.6, 23.651], [-12.238, 0.04, 21.271], [-10.622, -2.476, 20.424], [-12.248, 2.612, 22.195], [-10.699, 5.056, 19.842], [-11.278, 3.13, 15.282], [-10.554, 3.633, 23.703], [-12.284, 5.044, 18.006], [-10.592, 6.576, 23.725], [-12.408, 5.114, 21.409], [-10.581, 2.636, 20.313], [-8.85, -2.395, 22.208], [-7.288, -0.136, 19.584], [-8.907, -1.493, 18.092], [-7.153, -1.396, 23.713], [-8.862, 1.172, 17.914], [-7.192, 1.624, 23.694], [-8.893, 0.118, 21.328], [-7.107, -2.472, 20.388], [-8.855, 2.663, 22.168], [-6.938, 5.041, 19.646], [-7.689, 3.396, 15.331], [-7.167, 3.655, 23.692], [-8.876, 5.251, 18.203], [-7.13, 6.612, 23.755], [-8.795, 5.106, 21.366], [-7.147, 2.616, 20.352], [-5.473, 2.625, 22.205], [-3.798, 5.015, 19.545], [-5.261, 3.809, 17.895], [-3.772, 3.604, 23.734], [-5.463, 6.412, 18.02], [-3.727, 6.584, 23.692], [-5.378, 5.126, 21.391], [-3.738, 2.557, 20.407], [-6.663, 2.008, 17.123], [-2.815, -0.415, 14.24], [-0.443, 0.576, 16.35], [-6.385, -0.703, 14.351], [-2.864, -1.722, 17.056], [-8.049, -3.558, 14.234], [-4.924, -4.095, 14.287], [-2.297, -5.369, 15.87], [-6.707, -6.054, 16.247], [-3.99, -7.047, 14.068], [-4.875, 0.668, 11.55], [-1.814, -0.334, 11.55], [-5.555, 3.671, 11.55], [-4.195, -2.336, 11.55], [-1.134, -3.337, 11.55], [-6.575, -4.338, 11.55], [-3.514, -5.34, 11.55], [-7.256, -1.335, 11.55], [-5.895, -7.342, 11.55], [-2.834, -8.343, 11.55], [-6.122, 2.002, 8.932], [-3.061, 1.001, 8.932], [0.0, 0.0, 8.932], [-5.442, -1.001, 8.932], [-2.381, -2.002, 8.932], [-7.822, -3.004, 8.932], [-4.762, -4.005, 8.932], [-1.7, -5.006, 8.932], [-7.142, -6.007, 8.932], [-4.081, -7.008, 8.932], [-4.875, 0.668, 6.297], [-1.814, -0.334, 6.297], [-5.555, 3.671, 6.297], [-4.195, -2.336, 6.297], [-1.134, -3.337, 6.297], [-6.575, -4.338, 6.297], [-3.514, -5.34, 6.297], [-7.256, -1.335, 6.297], [-5.895, -7.342, 6.297], [-2.834, -8.343, 6.297]]}}, {"contact_thickness": "5 planes", "contact_strains": [0.0153, -0.0388], "area_A2": 85.13, "weight": 0.5, "values": {"electron_barrier_eV": -0.069, "hole_barrier_eV": 1.184, "work_function_of_slab_underside_eV": 3.892, "vacuum_level_change_on_adding_sheet_eV": 0.904, "rigid_work_of_separation_J_per_m2": 6.32, "spacing_between_outer_planes_A": 1.789}, "largest_force_eV_per_A": 0.039, "structure_from_learned_potential": {"cell_A": [[-6.802, 5.006, 0.0], [-3.401, -10.012, 0.0], [0.0, 0.0, 32.765]], "symbols": ["Ti", "Ti", "S", "S", "S", "S", "S", "S", "Ti", "Ti", "S", "S", "S", "S", "S", "S", "Ti", "Ti", "S", "S", "S", "S", "S", "S", "Ti", "Ti", "S", "S", "S", "S", "S", "S", "Ti", "Ti", "S", "S", "S", "S", "S", "S", "Mg", "Mg", "Mg", "Mg", "Mg", "Mg", "Mg", "Mg", "Mg", "Mg", "Mg", "Mg", "Mg", "Mg", "Mg", "Mg", "Mg", "Mg", "Mg", "Mg", "Mg", "Mg", "Mg", "Mg", "Mg", "Mg", "Mg", "Mg", "Mg", "Mg", "Mg", "Mg", "Mg", "Mg", "Mg", "Mg", "Mg", "Mg", "Mg", "Mg", "Mg", "Mg", "Mg", "Mg", "Mg", "Mg", "Mg", "Mg", "Mg", "Mg"], "positions_A": [[-15.864, -9.063, 24.14], [-14.298, -6.507, 21.71], [-15.811, -7.406, 19.877], [-14.219, -8.048, 25.701], [-15.838, -5.256, 20.013], [-14.155, -5.028, 25.765], [-15.934, -6.528, 23.44], [-14.109, -9.033, 22.341], [-15.888, -4.023, 24.289], [-14.066, -1.577, 21.706], [-14.583, -2.94, 16.876], [-14.15, -2.998, 25.736], [-15.801, -2.127, 20.138], [-14.142, -0.077, 25.629], [-15.837, -1.571, 23.341], [-14.169, -4.045, 22.535], [-12.503, -9.048, 24.245], [-10.836, -6.625, 21.774], [-12.184, -8.632, 18.889], [-10.813, -8.03, 25.755], [-12.526, -6.025, 20.203], [-10.707, -5.099, 25.704], [-12.511, -6.591, 23.416], [-10.813, -9.076, 22.427], [-12.426, -4.081, 24.252], [-10.78, -1.482, 21.548], [-12.486, -2.785, 20.161], [-10.711, -3.067, 25.696], [-12.168, 0.047, 19.587], [-10.811, -0.069, 25.678], [-12.412, -1.573, 23.326], [-10.731, -4.15, 22.369], [-9.045, -4.091, 24.156], [-7.257, -1.533, 21.605], [-9.104, -4.264, 18.734], [-7.365, -3.053, 25.615], [-8.952, -1.437, 19.969], [-7.414, -0.054, 25.752], [-9.086, -1.606, 23.271], [-7.372, -4.101, 22.274], [-6.514, 1.736, 18.111], [-2.976, 0.675, 18.442], [-0.34, -0.191, 17.166], [-5.442, -1.141, 17.424], [-2.545, -2.054, 17.246], [-7.677, -3.113, 17.17], [-4.735, -4.199, 17.292], [-1.807, -5.376, 17.33], [-7.328, -6.06, 18.653], [-3.849, -7.337, 18.498], [-4.875, 0.668, 14.784], [-1.814, -0.334, 14.784], [-5.555, 3.671, 14.784], [-4.195, -2.336, 14.784], [-1.134, -3.337, 14.784], [-6.575, -4.338, 14.784], [-3.514, -5.34, 14.784], [-7.256, -1.335, 14.784], [-5.895, -7.342, 14.784], [-2.834, -8.343, 14.784], [-6.122, 2.002, 12.207], [-3.061, 1.001, 12.207], [0.0, 0.0, 12.207], [-5.442, -1.001, 12.207], [-2.381, -2.002, 12.207], [-7.822, -3.004, 12.207], [-4.762, -4.005, 12.207], [-1.7, -5.006, 12.207], [-7.142, -6.007, 12.207], [-4.081, -7.008, 12.207], [-4.875, 0.668, 9.622], [-1.814, -0.334, 9.622], [-5.555, 3.671, 9.622], [-4.195, -2.336, 9.622], [-1.134, -3.337, 9.622], [-6.575, -4.338, 9.622], [-3.514, -5.34, 9.622], [-7.256, -1.335, 9.622], [-5.895, -7.342, 9.622], [-2.834, -8.343, 9.622], [-6.122, 2.002, 7.0], [-3.061, 1.001, 7.0], [0.0, 0.0, 7.0], [-5.442, -1.001, 7.0], [-2.381, -2.002, 7.0], [-7.822, -3.004, 7.0], [-4.762, -4.005, 7.0], [-1.7, -5.006, 7.0], [-7.142, -6.007, 7.0], [-4.081, -7.008, 7.0]]}, "structure_after_dft": {"cell_A": [[-6.802, 5.006, 0.0], [-3.401, -10.012, 0.0], [0.0, 0.0, 32.765]], "symbols": ["Ti", "Ti", "S", "S", "S", "S", "S", "S", "Ti", "Ti", "S", "S", "S", "S", "S", "S", "Ti", "Ti", "S", "S", "S", "S", "S", "S", "Ti", "Ti", "S", "S", "S", "S", "S", "S", "Ti", "Ti", "S", "S", "S", "S", "S", "S", "Mg", "Mg", "Mg", "Mg", "Mg", "Mg", "Mg", "Mg", "Mg", "Mg", "Mg", "Mg", "Mg", "Mg", "Mg", "Mg", "Mg", "Mg", "Mg", "Mg", "Mg", "Mg", "Mg", "Mg", "Mg", "Mg", "Mg", "Mg", "Mg", "Mg", "Mg", "Mg", "Mg", "Mg", "Mg", "Mg", "Mg", "Mg", "Mg", "Mg", "Mg", "Mg", "Mg", "Mg", "Mg", "Mg", "Mg", "Mg", "Mg", "Mg"], "positions_A": [[-16.285, -8.291, 24.844], [-14.707, -6.016, 22.216], [-16.349, -7.382, 20.731], [-14.585, -7.292, 26.346], [-16.256, -4.707, 20.55], [-14.623, -4.276, 26.325], [-16.321, -5.784, 23.966], [-14.543, -8.362, 23.025], [-16.287, -3.241, 24.8], [-14.378, -0.862, 22.28], [-15.06, -2.478, 17.936], [-14.6, -2.245, 26.32], [-16.305, -0.637, 20.818], [-14.568, 0.71, 26.383], [-16.233, -0.8, 23.99], [-14.575, -3.288, 22.982], [-12.88, -8.293, 24.826], [-11.326, -5.867, 22.452], [-11.812, -7.757, 17.828], [-11.185, -7.274, 26.332], [-12.916, -5.901, 20.617], [-11.223, -4.329, 26.355], [-13.026, -5.788, 24.034], [-11.211, -8.279, 22.946], [-12.905, -3.274, 24.833], [-11.233, -0.886, 22.18], [-12.667, -2.092, 20.503], [-11.208, -2.294, 26.362], [-12.89, 0.526, 20.663], [-11.163, 0.687, 26.326], [-12.814, -0.766, 24.019], [-11.172, -3.347, 23.033], [-9.5, -3.321, 24.884], [-7.706, -1.013, 22.209], [-9.7, -3.99, 17.84], [-7.787, -2.263, 26.336], [-9.45, -0.647, 20.578], [-7.776, 0.706, 26.283], [-9.471, -0.855, 23.906], [-7.852, -3.363, 23.058], [-6.839, 2.396, 19.645], [-3.847, 1.096, 19.707], [0.05, -1.242, 16.845], [-6.183, -1.232, 18.51], [-3.525, -1.489, 17.028], [-7.793, -2.962, 16.709], [-5.058, -4.481, 16.885], [-1.969, -5.031, 16.948], [-7.815, -5.332, 19.004], [-3.858, -6.943, 18.888], [-4.875, 0.668, 14.202], [-1.814, -0.334, 14.202], [-5.555, 3.671, 14.202], [-4.195, -2.336, 14.202], [-1.134, -3.337, 14.202], [-6.575, -4.338, 14.202], [-3.514, -5.34, 14.202], [-7.256, -1.335, 14.202], [-5.895, -7.342, 14.202], [-2.834, -8.343, 14.202], [-6.122, 2.002, 11.583], [-3.061, 1.001, 11.583], [0.0, 0.0, 11.583], [-5.442, -1.001, 11.583], [-2.381, -2.002, 11.583], [-7.822, -3.004, 11.583], [-4.762, -4.005, 11.583], [-1.7, -5.006, 11.583], [-7.142, -6.007, 11.583], [-4.081, -7.008, 11.583], [-4.875, 0.668, 8.975], [-1.814, -0.334, 8.975], [-5.555, 3.671, 8.975], [-4.195, -2.336, 8.975], [-1.134, -3.337, 8.975], [-6.575, -4.338, 8.975], [-3.514, -5.34, 8.975], [-7.256, -1.335, 8.975], [-5.895, -7.342, 8.975], [-2.834, -8.343, 8.975], [-6.122, 2.002, 6.342], [-3.061, 1.001, 6.342], [0.0, 0.0, 6.342], [-5.442, -1.001, 6.342], [-2.381, -2.002, 6.342], [-7.822, -3.004, 6.342], [-4.762, -4.005, 6.342], [-1.7, -5.006, 6.342], [-7.142, -6.007, 6.342], [-4.081, -7.008, 6.342]]}}], "notes_on_the_results": {"notes": ["in the first cell, the contact's top atoms have rearranged, by up to 1.79 Å over the learned potential's relaxation and DFT's, while the slab's underside was held flat, so the barriers and the step in the vacuum level include any change that this makes in the contact", "in the first cell, the atoms of the sheet's lowest plane lie from −0.14 to 2.82 Å over the contact's top plane, and the barriers are means over places that differ by up to 0.15 eV", "in the second cell, the contact's top atoms have rearranged, by up to 1.76 Å over the learned potential's relaxation and DFT's, while the slab's underside was held flat, so the barriers and the step in the vacuum level include any change that this makes in the contact", "in the second cell, the atoms of the sheet's lowest plane lie from −0.19 to 2.80 Å over the contact's top plane, and the barriers are means over places that differ by up to 0.13 eV", "in the slab's own method the sheet's conduction edge lies at −0.44 eV from the Fermi level, so with 0.1 eV of smearing electrons enter that band and hold the Fermi level there; the electron barrier uses HSE06's edge with its spin–orbit shift, which lies at +0.37 eV from that one", "a bond in the sheet has changed by over 10%, so the barriers only say where the free sheet's edges would lie"]}, "run_times": ["starting structure from the learned potential PET-MAD, 2 runs (80 to 90 atoms): 83 to 120 s each on 16 vCPUs (AMD EPYC, Intel Xeon).", "r²SCAN+rVV10 relaxation in our DFT code, 6 runs (80 to 90 atoms): 676 to 4,810 s each on 16 vCPUs (AMD EPYC, Intel Xeon).", "r²SCAN+rVV10 single point in our DFT code, 2 runs (80 to 90 atoms): 93 to 168 s each on 60 vCPUs (AMD EPYC, Intel Xeon).", "r²SCAN+rVV10 single points on the whole and its two parts in our DFT code, 2 runs (80 to 90 atoms): 152 to 275 s each on 16 vCPUs (AMD EPYC, Intel Xeon)."]}